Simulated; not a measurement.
{"formula": "V4Co2C", "space_group": "Fd-3m", "property": "magnetic ground state among collinear orders", "method": {"name": "r²SCAN", "program": "dft", "known_error": "On metals of V to Ni other than oxides and halides in our tests, it told rightly whether a magnet has a net moment or is an antiferromagnet in 82 of 96, made strong magnets' net moments 14% too large on average, and gave moments to 13 of 22 that have no magnetic order. Its competing phases and elements may have used any of our builds. Put on one zero, their energies agreed within 0.13 meV per atom in nine of ten, but about one magnetic run in fifty ended in another state."}, "notes": ["The moments are spins alone, and a site's is that within a sphere whose radius is about 0.4 of its atom's shortest bond.", "A label such as V1 counts that element's sites, in the structure's order.", "The polarisation is averaged over about 0.1 eV.", "Moments that are too large can reverse the polarisation's sign, as they do in iron.", "r²SCAN puts the magnetic metals Cr, Fe and Co too low in energy beside many of their compounds, so one that has been made can seem unstable, most of all where that element is among its competing phases.", "In our tests r²SCAN made most magnetic metals' net moments too large, a few by over half. A weak moment can be several times too large, and even a large one may not be real."], "caution": "Some of these results are doubtful; see the notes after them.", "structure": {"origin_choice": 2, "cell": {"a": 10.851}, "sites": [["V", "16c", 0, 0, 0], ["V", "48f", 0.4394, 0.125, 0.125], ["Co", "32e", 0.2081, 0.2081, 0.2081], ["C", "16d", 0.5, 0.5, 0.5]], "relaxed_in": "r²SCAN", "starting_structure": "a calculated one from the Alexandria database"}, "values": {"magnetic_order": "ferromagnetic", "kind_of_order_is_decided_in_this_method": true, "net_moment_μB_per_formula_unit": 3.82, "magnetisation_T": 0.56, "site_moments_μB": {"V1": -0.18, "V2": 0.41, "Co": 1.32, "C": -0.05}, "spin_polarisation_at_fermi_level_percent": 0, "list_of_orders": [{"order": "parallel spins", "energy_meV_per_magnetic_atom": 0}, {"order": "spins opposed in half of the Co–Co pairs at 2.55 Å, none of the Co–V2 pairs at 2.57 Å and 1/4 at 2.82 Å", "energy_meV_per_magnetic_atom": 57}, {"order": "spins opposed in none of the Co–Co pairs at 2.55 Å, none of the Co–V2 pairs at 2.57 Å and all at 2.82 Å (0.2 μB on V)", "energy_meV_per_magnetic_atom": 81}]}, "ground_state": {"method": "r²SCAN", "program": "dft", "energy_above_hull_meV_per_atom": 20}, "notes_on_the_results": {"notes": ["By their coarse meshes of k-points, the list's energies can be several meV off.", "This is the lowest state found from 12 collinear starts. The list's distances and energies, per Co, are from rougher runs with fewer k-points, on the structure relaxed from parallel spins. With the two compared states relaxed and with the full k-points, the best other state lies 56 meV per Co higher. The list leaves out further states, from +102 up."]}}